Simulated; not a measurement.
{"formula": "Rh2O3", "space_group": "R-3c", "property": "dielectric response", "method": {"name": "r²SCAN perturbation theory, at 0 K", "program": "dft", "known_error": "In our tests against measurements, in r²SCAN, electronic permittivities over 5, in transition metals' compounds, were typically 16% too high (12 crystals), and static ones under 20 in those compounds were 13% off (10, mostly measured at room temperature)."}, "notes": ["In our tests on crystals that have gaps under 1.5 eV and no Pb or Bi, the electronic permittivity was up to 40% off.", "The indices and the reflectance, at normal incidence, hold well below the gap and above the vibrations, and the polarisability is by Clausius and Mossotti's relation. A single permittivity is a mean over directions, and the single index and the reflectance follow from the mean electronic permittivity. The principal indices are listed lowest first, and the birefringence is their spread.", "Tensors have x along a and y in the plane of a and b, and a Born tensor is that of the atom at its site's listed position, with a row for each direction of the field.", "The listed frequencies are harmonic, at Γ and transverse, with each degenerate set given once. Stability away from Γ wasn't calculated.", "The remaining notes are on the crystal's structure and ground state.", "A real form can lie above another if it is made at high pressure or temperature. DFT can also misrank two forms, as r²SCAN puts rutile above anatase, and hcp Co above bcc."], "caution": "Some of these results are doubtful; see the notes after them.", "structure": {"cell": {"a": 5.139, "c": 13.878}, "sites": [["Rh", "12c", 0, 0, 0.151], ["O", "18e", 0.2998, 0, 0.25]], "relaxed_in": "r²SCAN", "starting_structure": "a calculated one from the Materials Project"}, "values": {"static_permittivity": 16.2, "electronic_permittivity": 14.2, "ionic_permittivity": 2.03, "refractive_index": 3.77, "principal_refractive_indices": [3.693, 3.693, 3.912], "birefringence": 0.219, "reflectance_below_the_gap": 0.337, "electronic_polarisability_Å3_per_formula_unit": 10.3, "static_permittivity_tensor": [[15.4, 0, 0], [0, 15.4, 0], [0, 0, 17.8]], "electronic_permittivity_tensor": [[13.6, 0, 0], [0, 13.6, 0], [0, 0, 15.3]], "born_charges_e": [{"site": "Rh", "mean": 2.02, "tensor": [[1.85, 0.79, 0], [-0.79, 1.85, 0], [0, 0, 2.36]]}, {"site": "O", "mean": -1.35, "tensor": [[-1.99, 0, 0], [0, -0.48, 0.85], [0, 1.03, -1.57]]}], "infrared_active_frequencies_cm-1": [224, 424, 451, 541, 587, 627], "permittivity_that_each_adds": [0.1, 0.03, 0.48, 0.79, 0.26, 0.36], "other_optical_frequencies_cm-1": [200, 278, 282, 289, 327, 424, 488, 557, 558, 588, 595, 623], "highest_polar_longitudinal_frequency_cm-1": 642}, "ground_state": {"method": "r²SCAN", "program": "dft", "energy_above_hull_meV_per_atom": 7, "magnetic_order": "none"}, "notes_on_the_results": {"notes": ["The k-mesh may be coarse for the vibrations. It wasn't refined further, since a small error in their forces would change the static permittivity by under 4%.", "The least direct gap is only 1.20 eV in r²SCAN, whose gaps are usually too narrow, so the electronic permittivity and the figures that grow with it may be too large. In our tests r²SCAN's ε∞ was 7% above measurement in GaAs, but 29% in Cu₂O, whose band edge has d states.", "Of the 2.03 that the ions add to the mean permittivity, 0.79 comes from the vibration at 541 cm⁻¹ (kinetic energy 84% O and 16% Rh), 0.48 from that at 451 cm⁻¹ (98% O) and 0.36 from that at 627 cm⁻¹ (83% O and 17% Rh). The polar vibrations' mean frequency, weighted by what each adds and taken over inverse squares, is 528 cm⁻¹. That leaves out those under 424 cm⁻¹, which together add only 0.10.", "The lowest optical vibration's kinetic energy is 97% Rh, and the highest one's 83% O and 17% Rh.", "The structure's symmetry forbids piezoelectricity.", "The remaining notes are on the crystal's structure and ground state.", "The crystal lies 7 meV per atom above another structure of this formula, one from the Materials Project in space group Pbca.", "In our tests on compounds of Rh, Ir, Pd, Pt or Au with oxygen or a halogen, so narrow a gap in r²SCAN was typically 45 to 65% narrower than HSE06's, which may itself be too wide."]}, "run_times": {"this_property": ["r²SCAN DFPT Γ-point phonons, permittivity and Born charges with their ground state (10 atoms, 6×6×6 k-mesh, further k-points of its own for the field's response): 72 s on 4 vCPUs (Intel Xeon 6975P-C)."]}}